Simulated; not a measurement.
{"formula": "Hf2AuIn", "space_group": "P4/mmm", "property": "electric field gradients and quadrupole couplings", "method": {"name": "r²SCAN", "program": "dft", "known_error": "These runs use's own PAW data, which differ from the ground state's."}, "notes": ["The gradients are for atoms at rest. Vzz is the tensor's principal value of largest size. A coupling is the size of eQVzz/h, for the isotope's tabulated quadrupole moment Q (Stone, IAEA, INDC(NDS)-0833, 2021).", "Spin–orbit coupling is left out, which can move the gradients at and beside Hf, Au and In. In our tests it moved some heavy elements' by next to nothing, and Bi's in Bi₂Se₃ by over half."], "caution": "Some of these results are doubtful; see the notes after them.", "values": {"sites": {"Hf": {"Vzz_1e21_V_per_m2": 11.1, "asymmetry": 0.0, "isotope": "177Hf", "quadrupole_coupling_size_MHz": 902, "highest_NQR_line_MHz": 193}, "Au": {"Vzz_1e21_V_per_m2": -22.5, "asymmetry": 0.0, "Vzz_axis": "along c", "isotope": "197Au", "quadrupole_coupling_size_MHz": 297, "highest_NQR_line_MHz": 149}, "In": {"Vzz_1e21_V_per_m2": -13.6, "asymmetry": 0.0, "isotope": "115In", "quadrupole_coupling_size_MHz": 255, "highest_NQR_line_MHz": 42.4}}}, "structure": {"cell": {"a": 3.101, "c": 8.393}, "sites": [["Hf", "2g", 0, 0, 0.2348], ["Au", "1c", 0.5, 0.5, 0], ["In", "1d", 0.5, 0.5, 0.5]], "relaxed_in": "r²SCAN", "starting_structure": "a calculated one from the Alexandria database"}, "ground_state": {"method": "r²SCAN", "program": "dft", "energy_above_hull_meV_per_atom": 69, "magnetic_order": "none"}, "notes_on_the_results": {"notes": ["By Löwdin's projections in the DFT code, Au's d orbitals hold 9.50 electrons, and dxy + dx²−y² − (dxz + dyz)/2 − dz² is +0.06, with z along the axis of Vzz. These counts move charge from anions to cations, so they compare only between sites with like neighbours, and to about 0.03 electron. A positive imbalance makes Vzz more positive, but uneven p orbitals, which aren't counted, often outweigh it.", "The gradient at Au is less sure than the known error says. Those of linear gold(I) were 11 to 38% too small, and those of square-planar gold(III) up to 1.9 mm/s off, most of all where the measured one is near zero.", "At Hf and In, a coarser mesh of k-points may change the gradient by up to a quarter, or by 0.04 × 10²¹ V/m² where it is small."]}, "run_times": {"this_property": ["r²SCAN single point with electric field gradients (4 atoms, 12,168 k-points): 87 s on 4 vCPUs (Intel Xeon).", "r²SCAN single point with electric field gradients on a coarser k-mesh as a check (4 atoms, 4,732 k-points): 31 s on 4 vCPUs (Intel Xeon).", "r²SCAN single point (4 atoms, 2,560 k-points): 27 s on 4 vCPUs (AMD EPYC).", "Together these used 9.7 vCPU-minutes."]}}